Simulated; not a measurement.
{"formula": "Rb3ErY2S6", "space_group": "C2/m", "property": "refractive index and optical absorption", "method": {"name": "r²SCAN+rVV10 by independent particles, moved to HSE06's gap, without excitons, local fields, phonons or spin–orbit coupling", "program": "our DFT code", "known_error": "We have no test with 4f electrons held in the core, and in our tests on 54 other crystals with direct gaps over 1.2 eV, it missed the refractive index measured below the gap by 3% on average."}, "notes": ["The 4f electrons of Er are held in the core, so every transition from or to them is missing, and the real crystal can absorb light below these onsets.", "The onsets share the error of HSE06's gap. In our tests on six semiconductors with 4f electrons in the core, HSE06's gap was narrower than the measured one, mostly an edge of absorption, by 0.35 eV on average and by up to 0.6.", "Coordinates of k are in the reciprocal axes of the conventional cell.", "The remaining notes are on the crystal's structure and ground state.", "Er is calculated as trivalent, with its 4f electrons held in the core, so their moment and levels are left out. Its PAW file is pslibrary's, regenerated with an added f projector that was set by agreement with VASP.", "The gap in r²SCAN+rVV10 is usually too narrow, but the 4f levels that are left out, above all Pr's and Tb's, can really lie inside a wide gap, and make the real one narrower still."], "values": {"refractive_index_at_long_wavelengths": 2.14, "electronic_permittivity": 4.57, "refractive_index_at_589_nm": 2.23, "refractive_index_at_589_nm_by_polarisation": {"perpendicular to the ab plane": 2.17, "along b": 2.26, "along a": 2.26}, "birefringence_at_long_wavelengths": 0.078, "birefringence_at_589_nm": 0.098, "abbe_number": 16, "onset_of_direct_absorption_at_1_per_μm_eV": 3.95, "onset_above_band_gap_eV": 0.7, "onset_of_direct_absorption_at_10_per_μm_eV": 4.01, "direct_absorption_at_589_nm_per_μm": 0, "efficiency_of_an_ideal_solar_cell_0.5_μm_thick_by_direct_absorption_percent": 0.0}, "structure": {"cell": {"a": 6.98, "b": 12.09, "c": 7.954, "beta": 107.01}, "sites": [["Rb", "2a", 0, 0, 0], ["Rb", "4g", 0, 0.3328, 0], ["Er", "2d", 0, 0.5, 0.5], ["Y", "4h", 0, 0.1667, 0.5], ["S", "4i", 0.234, 0, 0.6934], ["S", "8j", 0.2297, 0.3347, 0.6933]], "relaxed_in": "r²SCAN+rVV10", "starting_structure": "a calculated one from the Alexandria database"}, "ground_state": {"method": "r²SCAN+rVV10", "program": "our DFT code", "energy_above_hull_meV_per_atom": 0, "magnetic_order_without_4f_moments": "none"}, "notes_on_the_results": {"notes": ["Every transition is moved up by 0.64 eV, which makes the least direct gap 3.66 eV, as in HSE06. The band gap in HSE06 is 3.25 eV, and without phonons nothing is absorbed between the two.", "The transition across r²SCAN+rVV10's least direct gap, at a point near k = (0.5, 0.39, −0.5), is forbidden or nearly so: its Kane energy 2|p|²/m is under 0.01 eV. The first transition at that point whose mean Kane energy is 1 eV or more lies 0.34 eV higher.", "The polarisations' onsets lie close together: their spread, from where one reaches 1 per μm to where all do, is 0.01 eV.", "Up to 11 eV, the mean ε₂, smoothed by 0.1 eV, has peaks of 6.8 at 4.7 eV, 7.5 at 7.1 eV, 6.9 at 8.1 eV and 3.7 at 10.0 eV."]}, "run_times": {"this_property": ["Our DFT code, HSE06 single point with band energies (12 atoms, 30 k-points, bands at 5 k-points): 3.6 min on 16 vCPUs (Intel Xeon).", "Our DFT code, r²SCAN+rVV10 single point with independent-particle optics (12 atoms, 63 k-points, 121 bands, k·p interpolation between the k-points): 3.0 min on 4 vCPUs (Intel Xeon).", "Our DFT code, r²SCAN+rVV10 single point with independent-particle optics (12 atoms, 63 k-points, 1 k-point for the optics, 41 empty bands): 64 s on 4 vCPUs (Intel Xeon).", "Together these used 74 vCPU-minutes."]}}